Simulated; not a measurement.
{"formula": "Ba2Si3O8", "space_group": "P2_1", "property": "point defect", "of": {"defect": "interstitial H"}, "method": {"name": "HSE06 supercell at one k-point, with the atoms relaxed from where r²SCAN left them after a search in PBEsol, and corrected for its size, with r²SCAN's changes of energy in a larger supercell of 208 atoms", "program": "VASP 6.6.1, with our DFT code for the band gap and the permittivities, and pydefect 0.10.1 for the correction", "known_error": "Hydrogen's levels were 0.09 eV from measured ones on average in eight semiconductors, though in wide gaps it came out deep where a shallow state is also seen; those tests had no larger supercell and no relaxation in the hybrid."}, "notes": ["Charges from +1 to −1 were calculated, in a supercell of 104 atoms whose images lie 9.4 Å apart. There, at one mean-value k-point, away from Γ, VASP relaxed 41 defect structures with PBEsol, and then, with r²SCAN, the best at each charge that the defect held. A relaxation stops, often at its first step in the second functional, once it is predicted to gain under 4 meV more in the first or 8 meV in the second, and that gain is counted. One that runs out of steps may have up to 50 meV left. The size correction (after Kumagai and Oba) uses a static permittivity of 6.8 to 10.0 by axis.", "Only its likeliest places were calculated, so a lower one may have been missed. Only the nearest neighbours are listed, so longer bonds may be left out.", "The remaining notes are on the crystal's structure and ground state.", "The gap in r²SCAN is typically 20 to 30% too narrow, by our tests."], "caution": "Some of these results are doubtful; see the notes after them.", "values": {"host_band_gap_eV": 6.29, "stable_charges": [1, -1], "transition_levels": [{"charges": "+1/-1", "above_valence_band_eV": 4.29, "below_conduction_band_eV": 2.0}]}, "structure": {"cell": {"a": 12.47, "b": 4.693, "c": 13.992, "beta": 93.49}, "sites": [["Ba", "2a", 0.0819, 0, 0.1107], ["Ba", "2a", 0.083, 0.9547, 0.6112], ["Ba", "2a", 0.356, 0.4678, 0.5308], ["Ba", "2a", 0.3568, 0.4554, 0.0329], ["Si", "2a", 0.1498, 0.0221, 0.3886], ["Si", "2a", 0.1506, 0.9311, 0.8884], ["Si", "2a", 0.2236, 0.4323, 0.7752], ["Si", "2a", 0.224, 0.5289, 0.2758], ["Si", "2a", 0.4715, 0.5256, 0.812], ["Si", "2a", 0.475, 0.5268, 0.3123], ["O", "2a", 0.0293, 0.9531, 0.4153], ["O", "2a", 0.0309, 0.0097, 0.9152], ["O", "2a", 0.1409, 0.6031, 0.8424], ["O", "2a", 0.1469, 0.356, 0.3475], ["O", "2a", 0.184, 0.8576, 0.2898], ["O", "2a", 0.1898, 0.1003, 0.7923], ["O", "2a", 0.213, 0.4494, 0.1659], ["O", "2a", 0.2135, 0.499, 0.6644], ["O", "2a", 0.2352, 0.9539, 0.9787], ["O", "2a", 0.2347, 0.9815, 0.4778], ["O", "2a", 0.3428, 0.49, 0.8272], ["O", "2a", 0.3457, 0.4971, 0.3253], ["O", "2a", 0.4649, 0.9468, 0.5886], ["O", "2a", 0.4657, 0.9443, 0.0901], ["O", "2a", 0.4962, 0.8587, 0.7855], ["O", "2a", 0.4986, 0.3592, 0.7136]], "relaxed_in": "r²SCAN", "starting_structure": "a calculated one from the Materials Project"}, "ground_state": {"method": "r²SCAN", "program": "our DFT code", "energy_above_hull_meV_per_atom": 0, "magnetic_order": "none"}, "notes_on_the_results": {"notes": ["VASP then relaxed the perfect cell and three of the defect's structures in HSE06, on the same lattice. The perfect cell's atoms moved by up to 0.02 Å, which gained 0.03 eV, and the defect's structures were given the same moves beforehand. The valence-band top is the perfect cell's highest level, moved by r²SCAN's step from its k-point to the true top. The gap of 6.29 eV is HSE06's by our DFT code on r²SCAN's structure, plus the 0.01 eV by which relaxing widened it at the cell's k-point.", "With r²SCAN, VASP also relaxed the states that are stable or nearly so in a larger supercell, of 208 atoms whose images lie 15.6 Å apart, and corrected them likewise. That changed their energies by −0.06 eV at +1, 0.00 eV at 0 and +0.05 eV at −1. HSE06 wasn't run in that cell, and its energies at those charges are given the same changes.", "As the Fermi level rises through the gap, the defect's charge goes from +1 to −1. (+1/−1) lies 4.29 eV above the valence-band top and 2.00 eV below the conduction-band bottom. It takes more than one electron at once (negative U), and there the charge 0 lies 1.13 eV higher.", "Counting from the valence-band top, the study from r²SCAN's energies, in HSE06's gap of 6.28 eV on r²SCAN's structure, has (+1/−1) at 4.19 eV.", "At a charge of +1, it has 1 O at 0.97 Å. At a charge of −1, it has 1 Si at 1.66 Å.", "The defect's own relaxation in HSE06 gained 0.03 eV at +1, 0.03 eV at 0 and 0.02 eV at −1.", "From H₂ gas at 1000 K and 1 bar, whatever else that would form, H⁺ costs −2.31 eV with the Fermi level at the valence-band top.", "HSE06 often makes so wide a gap too narrow, by a few tenths of an eV or, in the widest, by over 2 eV, so levels may lie further from one edge or both than is given, and one just inside the true gap may be missed."]}, "run_times": {"this_property": ["Our DFT code, r²SCAN single point (52 atoms, 12 k-points): 16 s on 16 vCPUs (AMD EPYC).", "Our DFT code, HSE06 single point with band energies (52 atoms, 6 k-points, bands at 6 k-points): 6.8 min on 32 vCPUs (AMD EPYC).", "Our DFT code, r²SCAN single point with band energies (52 atoms, 30 k-points, bands at 4 k-points): 24 s on 16 vCPUs (AMD EPYC).", "Our DFT code, r²SCAN DFPT Γ-point phonons, permittivity and Born charges with their ground state (52 atoms, 12 k-points, further k-points of its own for the field's response): 7.2 min on 16 vCPUs (AMD EPYC).", "pydefect, finite-size charge corrections, 45 runs: 2 to 4 s each on 4 vCPUs, summing to 2.1 min.", "Its runs, timed or not, include those on the perfect crystal, and the semilocal search for the defect's structures."]}}